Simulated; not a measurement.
{"formula": "NdN", "space_group": "Fm-3m", "property": "relaxed structure and ground state", "method": {"name": "AM05", "program": "VASP 6.6.1", "in_general": "The crystal is relaxed with density functional theory in VASP, a plane-wave PAW code, using AM05, a GGA functional, with spin. DFT starts from a learned potential's guess (PET-MAD or PET-OMat) where that lies near the starting structure, and from the starting structure too where the guess goes far. A few collinear magnetic orders are tried wherever a moment survives, and the relaxation keeps the starting symmetry unless such an order lowers it. All this is at 0 K, for perfectly ordered crystals, without zero-point energy, spin–orbit coupling, a Hubbard U or long-range dispersion forces. VASP gives the energies, forces and stresses, and our own optimiser moves the atoms and the cell, with the stress corrected for the finite cutoff.", "caveats": ["Holding 4f in the core can leave false steps in formation energy against La and Lu, which keep it in the valence. We haven't measured them in AM05. A frozen 4f shell overstates the lanthanides' contraction. In our r²SCAN tests against measured cells, insulators' volumes were typically 2% too large with Pr or Nd and 1 to 2% too small with Dy to Tm, against 0.5% too large with Y, La or Lu.", "H₂ and N₂ may have been run in smaller boxes in this functional, which moves their energies by about 4 and 3 meV per atom.", "Our PAW files hold the 4f electrons of Nd in the core, as those of a trivalent ion, so its 4f moments and levels are left out unless a method treats that shell by name."]}, "notes": ["Nd is calculated as trivalent, with its 4f electrons held in the core, so their moment and levels are left out.", "Holding 4f in the core can leave false steps in formation energy against La and Lu, which keep it in the valence. We haven't measured them in AM05. A frozen 4f shell overstates the lanthanides' contraction. In our r²SCAN tests against measured cells, insulators' volumes were typically 2% too large with Pr or Nd and 1 to 2% too small with Dy to Tm, against 0.5% too large with Y, La or Lu."], "values": {"volume_Å3_per_atom": 16.67, "density_g_per_cm3": 7.88, "formation_energy_eV_per_atom": -1.354, "band_gap_eV": 0.0, "magnetic_order_without_4f_moments": "none"}, "structure": {"cell": {"a": 5.109}, "sites": [["Nd", "4a", 0, 0, 0], ["N", "4b", 0.5, 0.5, 0.5]], "relaxed_in": "AM05", "starting_structure": "a measured one from the Crystallography Open Database", "before_relaxation": {"space_group": "Fm-3m", "cell": {"a": 5.132}, "sites": [["Nd", "4a", 0, 0, 0], ["N", "4b", 0.5, 0.5, 0.5]]}}, "measured": ["Measured at an unlisted temperature: a = 5.132 Å (Monatshefte für Chemie 111, 945, 1980; COD 1537963). The relaxed volume is 1.3% smaller."], "notes_on_the_results": {"notes": ["Relaxed NdN: space group Fm-3m, 2 atoms in the primitive cell, 16.67 Å³ per atom, 7.88 g/cm³", "Neighbours: Nd has 6 N at 2.55 Å and 12 Nd at 3.61 Å [NdN₆ octahedron]. N has 6 Nd at 2.55 Å.", "Formation energy: −1.354 eV per atom, from double hcp Nd (space group P6_3/mmc) and N₂ molecules.", "Magnetism: no moments. No lower state came from starting with parallel spins. Nd's 4f moment is left out, since its 4f electrons are held in the core.", "Band gap (AM05): none, as the valence and conduction bands overlap, by at least 0.09 eV. The density of states at the Fermi level, averaged over about 0.1 eV, is 0.04 per eV per atom."]}, "run_times": {"this_calculation": ["VASP, AM05 single point, 3 runs (2 atoms, light settings): from 7 s (11×11×11 k-mesh) to 10 s (5×5×5 k-mesh, spin-polarised) on 16 vCPUs (AMD EPYC), summing to 26 s.", "The learned potential PET-OMat, finite-difference Hessian to precondition DFT's relaxation, 2 runs (2 atoms): 11 to 12 s each on 4 vCPUs (AMD EPYC).", "VASP, AM05 relaxation, 2 runs (2 atoms, 3 steps): 25 s (11×11×11 k-mesh) and 29 s (15×15×15 k-mesh) on 16 vCPUs (AMD EPYC).", "VASP, AM05 single point with band energies (2 atoms, 11×11×11 k-mesh, bands at 529 k-points): 22 s on 16 vCPUs (Intel Xeon).", "Together these used 29 vCPU-minutes."]}}